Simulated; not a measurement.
{"formula": "Mo2Se3S", "space_group": "P3m1", "property": "band gap's change with temperature", "method": {"name": "the non-adiabatic theory of Allen, Heine and Cardona, with r²SCAN's electrons and harmonic phonons from displaced atoms in a supercell", "program": "VASP 6.6.1, with our DFT code for the Born charges, the electronic permittivity and the expansion's effect on the gap; UPET 0.3.1 for the learned potentials; phonopy 4.13.0 to test the phonons; and our own scripts for the force constants, the longest polar waves, Fröhlich's estimate and the expansion", "known_error": "In our tests on tetrahedral group IV, III–V and II–VI semiconductors, 12 slopes near 300 K were typically 12% off measurement, mostly too gentle, and 15 zero-point shifts 40% off (most against the values in Miglio et al., arXiv:2011.12765), mostly too large in size, but other crystals may err far more: in LiH the method missed nearly all of the gap's measured fall from 0 to 300 K."}, "notes": ["Each shift, and each change of the cell, is from the static crystal, whose atoms are at rest. A band edge's shift is positive upward in energy. The edges' wave vectors are the ground state's, and a real or warm crystal may order its valleys otherwise. Excitons, spin–orbit coupling and the phonons' anharmonicity are left out.", "The thermal expansion is by the quasi-harmonic approximation to first order, in the learned potential PET-OMAD, on a structure that the potential relaxed and DFT didn't. Its strains are put on the cell that is given, and DFT gives their effect on the gap.", "That expansion may be far off, as the learned potential that gives it has no dispersion, which layers, chains and molecules need.", "The phonons were calculated in one supercell, of 54 atoms and with one wave vector for its electrons, and interpolated to a mesh of 24×24×6, with a correction for longer polar waves.", "The vibrations are calculated without rVV10, in the cell that was relaxed with it.", "In our tests on layered HfS₂ and MoSe₂, the gap's fall from 0 to 300 K at a fixed lattice was a fifth and a half of the measured one (PMC9502516 and PMC8978178), and the expansion made both misses larger.", "Fröhlich's binding, αħω, is what the field of the polar phonons alone would give a carrier at its band edge, and is only for comparison. Its mass is the square of the mean of √m over directions and over the edge's bands, a polar phonon's energy from the edge."], "caution": "Some of these results are doubtful; see the notes after them.", "values": {"slope_at_300_K_meV_per_K": null, "zero_point_shift_meV": null, "shift_at_300_K_meV": null, "change_from_0_to_300_K_meV": null, "band_gap_at_300_K_in_r²SCAN+rVV10_eV": null, "by_vibrations_at_a_fixed_lattice": {"slope_at_300_K_meV_per_K": -0.19, "zero_point_shift_meV": -34, "shift_at_300_K_meV": -70}, "valence_edge_at_a_fixed_lattice": {"at": "Γ", "slope_at_300_K_meV_per_K": 0.01, "zero_point_shift_meV": 4, "shift_at_300_K_meV": 5}, "conduction_edge_at_a_fixed_lattice": {"at": "K", "slope_at_300_K_meV_per_K": -0.18, "zero_point_shift_meV": -29, "shift_at_300_K_meV": -65}, "frohlich_coupling": {"hole": 0.03, "electron": 0.031}, "frohlich_binding_meV": {"hole": 1, "electron": 1}, "frohlich_mass_m_e": {"hole": 0.92, "electron": 1.0}, "mean_electronic_permittivity": 12.7, "mean_static_permittivity": 13.0, "mean_polar_phonon_meV": 36, "mean_phonon_meV": 28, "rms_displacement_along_one_axis_pm": {"S": {"0 K": 4.5, "300 K": 7.6}, "Se": {"0 K": 3.7, "300 K": 7.5}, "Mo": {"0 K": 3.2, "300 K": 6.6}}}, "structure": {"cell": {"a": 3.271, "c": 12.923}, "sites": [["Mo", "1a", 0, 0, 0], ["Mo", "1b", "1/3", "2/3", 0.4902], ["Se", "1a", 0, 0, 0.361], ["Se", "1a", 0, 0, 0.6193], ["Se", "1b", "1/3", "2/3", 0.8699], ["S", "1b", "1/3", "2/3", 0.117]], "relaxed_in": "r²SCAN+rVV10", "starting_structure": "a calculated one from the Open Quantum Materials Database"}, "ground_state": {"method": "r²SCAN+rVV10", "program": "our DFT code", "energy_above_hull_meV_per_atom": 7, "band_gap_eV": 0.85, "magnetic_order": "none"}, "notes_on_the_results": {"notes": ["The expansion changes the volume by +0.31% at 0 K and +0.84% at 300 K, by which temperature it has changed a by +0.22% and c by +0.40%.", "That would move the gap by −16 meV at 0 K and −25 meV at 300 K, with a slope of −0.062 meV/K.", "With that expansion the gap's shifts at 0 and 300 K would be −49 and −95 meV, with a slope of −0.251 meV/K. Those totals are too unsure to be among the values, and the shifts at a fixed lattice aren't those of a real crystal.", "Halving that mesh moves the shifts at 0 and 300 K by 1 and 2 meV, and the slope by 0.01 meV/K.", "Another valley lies close to the conduction edge, and may shift differently.", "In VASP's runs for the vibrations, the gap between the wave vectors of the ground state's edges is 0.86 eV before any shift.", "The modes that slide and bend the layers are therefore rough, and so is the slope, which they feed.", "The remaining notes are on the crystal's structure and ground state.", "At its size, the gap in r²SCAN+rVV10 is typically 20 to 40% too narrow, by our tests, and can be under half the real one."]}, "run_times": {"this_property": ["Our DFT code, r²SCAN single point (6 atoms, 225 k-points): 9 s on 4 vCPUs (AMD EPYC).", "Our DFT code, r²SCAN DFPT permittivity and Born charges with their ground state (6 atoms, 225 k-points, 225-point k-mesh for the density and further k-points of its own for the field's response): 12 s on 16 vCPUs (AMD EPYC).", "The learned potential PET-OMAD, relaxation, and quasi-harmonic phonons in supercells (6-atom unit cell): 57 s on 4 vCPUs (AMD EPYC).", "Our DFT code, r²SCAN+rVV10 single point, 4 runs (6 atoms, 432 k-points): 11 to 13 s each on 4 vCPUs (AMD EPYC), summing to 47 s.", "Our DFT code, r²SCAN+rVV10 single point with band energies, 7 runs (6 atoms, 225 k-points): from 5 s (bands at 11 k-points) to 13 s (bands at 52 k-points) on 4 vCPUs (AMD EPYC), summing to 66 s."]}}